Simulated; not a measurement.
{"material": "amorphous Ti₆₄Si₃₆ oxide", "nominal_atomic_percent": {"O": 66.67, "Si": 12.0, "Ti": 21.33}, "how_its_cells_were_made": "The learned potential PET-MAD-S 1.6 cooled 6 melts of about 100 atoms (starting temperature 3400 to 3900 K) at 76 to 87 K/ps, with its pressure corrected to DFT's, to 45% of their starting temperature, and then to 300 K in a few ps. VASP, in r²SCAN+rVV10 without spin, then relaxed each glass's atoms and volume at 0 K. Springs kept the hot anions from pairing. So fast a quench leaves more disorder than a real glass has, and the composition may really crystallise or unmix.", "cells": 6, "density": {"method": "The volume that VASP's r²SCAN+rVV10 gave after the learned potential's quench.", "known_error": "It was 4% from the measured density (root mean square) in 45 oxide glasses and dense films.", "g_per_cm3": 3.22}, "thermal_conductivity": {"method": "Calculated by the harmonic theory of Allen and Feldman, in r²SCAN+rVV10 without spin, by our plane-wave PAW DFT code. That relaxed each cell's atoms again at its volume, to 0.003 eV/Å, and found its force constants by perturbation theory, at 500 eV and Γ. They were interpolated to 4×4×4 wavevectors, with the long-ranged forces of the Born charges. A mode's diffusivity sums its couplings to the others by the heat flux, and we gave that sum's delta function a Gaussian's standard deviation of 1.3 meV, which is four spacings of the lower half of the modes. The modes have Bose–Einstein statistics, and the structure is frozen at every temperature. Anharmonicity, the long free paths of sound waves, any electrons' heat and a film's interfaces are left out.", "known_error": "It usually reads low, and it failed its check on films. For about 55 bulk oxide glasses at room temperature, it gave a median 0.8 of the measured value, and 0.65 to 1.1 for eight in ten. About a quarter of those were measured as diffusivities, which we multiplied by our own heat capacities. For 19 oxide and nitride films the median was 0.8 too, but that range was 0.5 to 1.6, and it predicted the changes between one laboratory's films no better than assuming none. In–Zn and In–Ga–Zn oxides read 0.45 to 0.75, and no oxide of Hf or Zr could be checked. Other temperatures are nearly unchecked, and the cold values can be much lower still, as Si₃N₄'s was at 100 K.", "numerical_tests": "In tests on three to fourteen oxide cells each, other k-points, a higher cutoff or HSE06 moved the value at 300 K by under 2%. Twice the atoms moved Al₂O₃'s by 2%, and SiO₂'s by −1 ± 8%. VASP's force constants, with our own sum, agreed within 3% in two cells.", "at_300_k_w_per_m_k": 1.0, "its_standard_error_over_the_cells": 0.01, "by_cell_at_300_k_w_per_m_k": {"1": 1.06, "2": 1.01, "3": 0.962, "4": 1.0, "5": 0.988, "6": 0.981}, "thermal_diffusivity_at_300_k_mm2_per_s": 0.449, "by_temperature_w_per_m_k": {"100 K": 0.47, "150 K": 0.671, "200 K": 0.816, "250 K": 0.922, "300 K": 1.0, "400 K": 1.11, "500 K": 1.17, "600 K": 1.21}}, "minimum_thermal_conductivity": {"method": "Cahill and Pohl's formula, for comparison, with the speeds of sound from Voigt's averages of VASP's r²SCAN+rVV10 elastic constants. For those a learned potential proposed how the ions follow a strain.", "known_error": "For about 75 oxides and nitrides, the value at 300 K was a median 1.0 times the measured one, and 0.7 to 1.6 for eight in ten. Such cells' Young's moduli average about a fifth under the measured ones, so the speeds are probably a tenth low.", "longitudinal_and_transverse_speeds_km_per_s": [5.98, 3.38], "at_300_k_w_per_m_k": 1.1, "at_high_temperature_w_per_m_k": 1.3}, "thermodynamics": {"method": "Our harmonic sums over the same r²SCAN+rVV10 modes of our DFT code, at constant volume.", "known_error": "They weren't checked against measurements. They leave out anharmonicity, expansion, the glass transition and the configurational entropy.", "heat_capacity_j_per_g_k": {"100 K": 0.25, "150 K": 0.399, "200 K": 0.521, "250 K": 0.617, "300 K": 0.693, "400 K": 0.798, "500 K": 0.864, "600 K": 0.907}, "vibrational_entropy_at_300_k_j_per_k_and_mole_of_atoms": 16.0, "zero_point_energy_mev_per_atom": 85.8}, "vibrations": {"method": "Our sums over the same harmonic r²SCAN+rVV10 modes and Allen–Feldman diffusivities of our DFT code, with the cells pooled. A participation ratio is 1 where all atoms share a mode's energy equally.", "known_error": "They weren't checked against measurements. In four cells of various glasses, VASP's wavenumbers agreed within about 5 cm⁻¹ (root mean square). So small a cell describes the lowest band poorly, and overstates a localised mode's participation ratio.", "columns": ["per cent of the modes", "their mean diffusivity in mm²/s", "per cent of the conductivity at 300 K", "their mean participation ratio at Γ", "per cent of the infrared intensity at Γ, by the Born charges of every cell"], "by_wavenumber_per_cm": {"0 to 100": [5.5, 0.819, 14.8, 0.42, 0.3], "100 to 200": [14.0, 0.605, 26.9, 0.48, 1.9], "200 to 300": [16.0, 0.473, 22.2, 0.46, 6.0], "300 to 400": [14.6, 0.367, 14.1, 0.46, 12.3], "400 to 500": [11.9, 0.304, 8.3, 0.41, 14.9], "500 to 600": [9.0, 0.32, 5.5, 0.35, 13.9], "600 to 700": [7.8, 0.294, 3.6, 0.31, 10.6], "700 to 800": [5.7, 0.264, 1.9, 0.24, 9.4], "800 to 900": [4.5, 0.227, 1.0, 0.17, 10.1], "900 to 1000": [5.2, 0.263, 1.0, 0.16, 11.6], "1000 to 1100": [4.0, 0.264, 0.6, 0.13, 6.3], "1100 to 1200": [1.5, 0.153, 0.1, 0.05, 2.3], "1200 to 1300": [0.3, 0.03, 0.0, 0.03, 0.3]}}, "dielectric_response": {"method": "Perturbation theory in r²SCAN+rVV10 by our DFT code, on a shifted 2×2×2 mesh, with the ions' part from the harmonic modes at Γ. One soft mode can dominate that part in a cell, so these are medians over every cell.", "known_error": "These weren't themselves checked against measurements. In 356 oxide cells both constants were a median 2% above those of a method in VASP, whose static constant erred by about 25% against measured oxides. That one was 1.6 to 1.8 times too high for five of nine films with much La or Zr, and only 0.4 to 0.6 of the four highest measured constants, those of Nb₂O₅, SrTa₂O₆, LaLuO₃ and a bismuth borate.", "electronic_dielectric_constant": 3.92, "static_dielectric_constant": 13.7, "mean_born_charges_e": {"O": -2.21, "Si": 3.93, "Ti": 4.72}}, "run_times": ["r²SCAN+rVV10 relaxation, perturbation theory with a field and Allen–Feldman sums in our DFT code, 6 runs (99 to 102 atoms): 442 to 551 s each on 16 vCPUs (AMD EPYC)."]}